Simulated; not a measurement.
{"formula": "GdTa7O19", "space_group": "P-6c2", "property": "vacancy", "of": {"defect": "Ta vacancy", "site": ["Ta", "12l", 0.0268, 0.3338, 0.1559], "charge": 0}, "method": {"name": "r²SCAN supercell, relaxed in a fixed cell", "program": "dft", "known_error": "In 25 pure metals the vacancy's energy was 0.3 eV from the measured one on average and up to 1.1 eV off, and five vacancies other than O's in compounds with a gap were 0.2 to 1.1 eV too low; no alloy or metallic compound was checked, and of magnetic compounds only two oxides, whose O vacancies were 0.3 and 0.9 eV too high."}, "notes": ["It is in a ferromagnetic supercell of 162 atoms that repeats every 10.8 Å.", "In the compound the chemical potential of Ta is at most its element's, and wherever it is lower, the vacancy costs less by as much.", "Only the neutral defect was calculated, though in a crystal with a gap a charged one may cost less.", "An element's sites are numbered in the order in which the structure lists them.", "The values leave out spin–orbit coupling.", "The remaining notes are on the crystal's structure and ground state.", "In a wide-gap oxide of Ti, V, Nb, Ta, Mo or W, the gap in r²SCAN is typically 0 to 15% below the measured edge of absorption, by our tests.", "With spin–orbit coupling a gap in r²SCAN is usually too narrow, so it needn't be nearer the real one than the gap without.", "r²SCAN can choose the wrong magnetic order, or give one to a crystal that really has none."], "caution": "The crystal's structure or ground state is in some doubt; see the notes after the results.", "values": {"formation_energy_with_its_atom_put_in_its_element_eV": 15.46, "the_same_with_no_atom_moved_eV": 20.51, "element_as": "bcc Ta (space group Im-3m)", "change_of_net_moment_muB": -1.0}, "structure": {"cell": {"a": 6.219, "c": 19.933}, "sites": [["Gd", "2a", 0, 0, 0], ["Ta", "2c", "1/3", "2/3", 0], ["Ta", "12l", 0.0268, 0.3338, 0.1559], ["O", "4g", 0, 0, 0.1315], ["O", "4h", "1/3", "2/3", 0.1669], ["O", "6k", 0.044, 0.2899, 0.25], ["O", "12l", 0.0969, 0.3809, 0.0563], ["O", "12l", 0.4205, 0.0871, 0.6534]], "relaxed_in": "r²SCAN", "starting_structure": "a calculated one from the Materials Project"}, "ground_state": {"method": "r²SCAN", "program": "dft", "energy_above_hull_meV_per_atom": 0, "magnetic_order": "ferromagnetic", "kind_of_order_is_decided_in_this_method": false}, "notes_on_the_results": {"notes": ["Of the sites that DFT relaxed, the cheapest is Ta2.", "Relaxing moves the nearest atoms: 6 O by between 0.49 Å inwards and 0.35 Å outwards. That counts only the distance from the site, and the whole move is up to 1.38 Å. The distances that shorten by 0.4 Å or more, to under 3.6 Å, are 1 O–O from 2.69 to 1.33 Å, 1 O–O from 2.40 to 1.34 Å, 1 O–Ta from 4.06 to 2.98 Å, 1 O–Ta from 3.77 to 3.11 Å, 1 O–O from 3.01 to 2.22 Å, 1 O–O from 3.31 to 2.60 Å and 8 more, which may include new bonds.", "The crystal's gap in r²SCAN is 3.74 eV, and the vacancy leaves 1.0 electrons in it, about 0.3 eV above the valence band, and 1.0 empty states in it, about 1.9 eV above the valence band.", "A learned potential (PET-OMat) gave DFT its first guess. It also pushed the atoms around this vacancy to look for other minima, and the lowest that it reached in that way led DFT to a higher form. Ten further starting structures for DFT, on one of the sites, had a new bond or two between the vacancy's anions, or one anion moved into the empty site. One of the second kind gave the lowest form. Such a starting structure might lower another site too. Also relaxed: Ta2 from its first guess, 0.24 eV higher (its largest move is O's 1.66 Å and its shortest new contact is O–O at 1.21 Å); Ta2 from a pushed guess, 0.31 eV higher (its largest move is O's 0.89 Å and its shortest new contact is O–O at 1.20 Å); Ta2 from a starting structure with an anion in the empty site, 1.05 eV higher (its largest move is O's 2.00 Å and its shortest new contact is O–O at 1.30 Å); Ta2 from a starting structure with an anion in the empty site, 1.11 eV higher; Ta2 from a starting structure with an anion in the empty site, 1.23 eV higher; Ta2 from a starting structure with bonded anions, 1.55 eV higher; Ta2 from a starting structure with bonded anions, 2.02 eV higher; Ta2 from a starting structure with bonded anions, 2.06 eV higher; Ta2 from a starting structure with bonded anions, 2.22 eV higher; Ta2 from a starting structure with bonded anions, 2.26 eV higher; Ta2 from a starting structure with bonded anions, 2.58 eV higher; Ta2 from the undistorted crystal, 3.06 eV higher. A further site was relaxed only with that potential, which can't rule out Ta1.", "The remaining notes are on the crystal's structure and ground state.", "The magnetic order is undecided, since the lowest states are too close to rank with confidence.", "The ground state's band edges weren't searched for again with spin–orbit coupling, so its gap with that may be too wide."]}, "run_times": {"this_property": ["Choice of a supercell: 2 s on 16 vCPUs (AMD EPYC).", "The learned potential PET-OMat, relaxations of a supercell with a vacancy (161 atoms, 2 defect positions): 7.5 min on 16 vCPUs (AMD EPYC).", "r²SCAN relaxation in a fixed cell, 14 runs (4 k-points, spin-polarised): from 3.7 min (162 atoms, 9 steps) to 16 min (161 atoms, 32 steps) on 16 vCPUs, summing to 2.1 h.", "r²SCAN single point, 4 runs (spin-polarised): from 39 s (54 atoms, 54 k-points) to 7.1 min (161 atoms, 18 k-points) on 16 vCPUs (AMD EPYC), summing to 14 min.", "r²SCAN single point (54 atoms, 12 k-points, spin-polarised): 50 s on 4 vCPUs (AMD EPYC).", "Together these used 39 vCPU-hours.", "Its runs, timed or not, include those on the perfect crystal, but not any shared ones behind its element's energy."]}}